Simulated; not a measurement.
{"formula": "Nb2W3B2", "space_group": "C2/m", "property": "relaxed structure and formation energy", "method": {"name": "r²SCAN", "program": "dft", "known_error": "On alloys and other crystals with few anions or none in our tests, it missed measured formation enthalpies by 0.05 eV per atom and volumes by 1.5% on average. Its competing phases and elements may have used any of our builds. Put on one zero, their energies agreed within 0.13 meV per atom in nine of ten, but about one magnetic run in fifty ended in another state."}, "notes": ["A learned potential took the relaxation's first steps, and DFT finished it. No distortion of lower symmetry was looked for, except any that an order of spins or orbitals brings, so the crystal may be unstable against one.", "The values with spin–orbit coupling rest on a further run, with no atom moved. All the others leave it out.", "The hull is built from a list of measured and predicted phases of these elements, in the same method. Most of those were relaxed by a learned potential and then loosely by DFT, which in a few left the potential's cell as it was.", "In our tests the cohesive energies of 22 transition metals missed by 0.4 eV per atom on average, and a compound carries its elements' errors in proportion.", "The states at the Fermi level are averaged over about 0.1 eV.", "A label such as W1 counts that element's sites, in the structure's order.", "The formation energy is relative to bcc Nb, bcc W and α-rhombohedral B.", "Our list of phases has no other structure of this formula, so none was compared."], "values": {"formation_energy_eV_per_atom": -0.384, "energy_above_hull_meV_per_atom": 106, "cohesive_energy_eV_per_atom": 7.41, "band_gap_eV": 0.0, "states_at_fermi_level_per_eV_per_atom": 0.34, "unenhanced_sommerfeld_coefficient_mJ_per_K2_per_mol_of_atoms": 0.8, "density_g_per_cm3": 13.3, "volume_Å3_per_atom": 13.53, "magnetic_order": "none", "formation_energy_with_spin_orbit_eV_per_atom": -0.38, "band_gap_with_spin_orbit_eV": 0.0, "states_at_fermi_level_with_spin_orbit_per_eV_per_atom": 0.31, "dimensions_of_bonding": 3, "is_polar": false, "nearest_neighbours_Å": {"B–B": 1.81, "W–B": 2.31, "Nb–B": 2.43}, "neighbours": {"Nb": "5 B (2 at 2.43, 2 at 2.44 and 1 at 2.97 Å), 7 W at 2.82 to 3.33 Å and 5 Nb (2 at 3.14, 1 at 3.19 and 2 at 3.22 Å)", "W1": "2 B at 2.46 Å, 8 W (4 at 2.65, 2 at 3.09 and 2 at 3.22 Å) and 4 Nb at 2.91 Å", "W2": "2 B at 2.31 Å (88° apart), 7 W (4 at 2.65 to 2.76 and 3 at 3.09 to 3.22 Å) and 5 Nb at 2.82 to 3.33 Å", "B": "1 B at 1.81 Å, 3 W (2 at 2.31 and 1 at 2.46 Å) and 5 Nb (2 at 2.43, 2 at 2.44 and 1 at 2.97 Å)"}, "lowest_mixture_of_other_formulas": [{"formula": "Nb2WB2", "space_group": "P4/mbm", "share_of_atoms": 0.714, "formation_energy_eV_per_atom": -0.686, "structure_is_by_analogy": true}, {"formula": "W", "share_of_atoms": 0.286}], "energy_above_that_mixture_meV_per_atom": 106}, "structure": {"cell": {"a": 9.585, "b": 3.217, "c": 6.194, "beta": 97.13}, "sites": [["Nb", "4i", 0.3703, 0, 0.6381], ["W", "2a", 0, 0, 0], ["W", "4i", 0.3182, 0, 0.1604], ["B", "4i", 0.0598, 0, 0.6254]], "relaxed_in": "r²SCAN", "before_relaxation": {"source": "a calculated one from the Alexandria database", "space_group": "C2/m", "cell": {"a": 9.675, "b": 3.23, "c": 6.216, "beta": 97.29}, "sites": [["Nb", "4i", 0.3713, 0, 0.6369], ["W", "2a", 0, 0, 0], ["W", "4i", 0.318, 0, 0.161], ["B", "4i", 0.0587, 0, 0.6258]]}}, "notes_on_the_results": {"notes": ["No lower state came from starting with parallel spins."]}, "run_times": {"relaxation_and_ground_state": ["The learned potential PET-MAD, first guess at the structure, which DFT may not use (7 atoms): 12 s on 4 vCPUs (Intel Xeon).", "r²SCAN single point, 4 runs (7 atoms): from 10 s (384 k-points, light settings) to 24 s (384 k-points, spin-polarised, light settings) on 4 vCPUs (Intel Xeon), summing to 69 s.", "r²SCAN single point (7 atoms, 960 k-points): 14 s on 16 vCPUs (Intel Xeon).", "r²SCAN relaxation, 2 runs (7 atoms): 5 s (432 k-points, 6 steps) and 20 s (960 k-points, 5 steps) on 16 vCPUs.", "r²SCAN single point with band energies (7 atoms, 480 k-points, bands at 593 k-points): 24 s on 16 vCPUs (Intel Xeon).", "r²SCAN single point with density of states (7 atoms, 225 k-points, 1,800-point k-mesh for the density of states): 5 s on 16 vCPUs (AMD EPYC).", "r²SCAN+SOC single point with density of states (7 atoms, 225 k-points, 1,800-point k-mesh for the density of states): 56 s on 16 vCPUs (Intel Xeon).", "Together these used 38 vCPU-minutes."]}}